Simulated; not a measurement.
{"formula": "Ca3Mg2In4", "space_group": "C2/m", "property": "orbital make-up of the electronic states", "method": {"name": "r²SCAN, with Löwdin's projections of the states", "program": "our DFT code", "known_error": "In our tests on 61 crystals, our DFT code and VASP agreed within 0.05 eV on a centre and 1 point on a share nine times in ten, but another choice of orbitals often changes a share by 10 to 60% of itself, and typically moves a centre by 0.1 eV, or by 0.3 for an early metal's d and 0.7 for a metal's p."}, "notes": ["Our DFT code projects the states on free atoms' orbitals, made orthogonal by Löwdin's method, and our own script averages over energy, so counts and shares are approximate.", "A shell's centre is the mean energy of the middle 80% of its filled states, over all its element's atoms, and its marks are the means around their 10% and 90% points. Its count includes its share of the bonds, so a formally empty shell has one too.", "Energies are from the Fermi level, and states are counted down to −17 eV. A shell may have gaps between its marks, so its centre is a mean and needn't be a level. Weight in a distant band can pull a mark far out, and the centre too.", "Densities of states are of both spins, and are converged to about 5%, except beside narrow peaks and in dips. Those at the Fermi level are averaged over about 0.1 eV, so beside a steep edge they take in its tail.", "The rest of the states lies in shells that aren't named, such as most elements' outer s, or in no orbital, as between the atoms. Most metals' empty p shells aren't projected on, so their neighbours' counts and shares take in part of that weight.", "The empty d shell of Ca is projected on for the shares, and not for the counts.", "The d shell of Ca is wide enough to take in part of the neighbours' states, so its weight at the Fermi level can be too high.", "These states are calculated without spin–orbit coupling, which would split In 5p."], "structure": {"cell": {"a": 11.42, "b": 5.009, "c": 9.494, "beta": 117.01}, "sites": [["Ca", "2a", 0, 0, 0], ["Ca", "4i", 0.3462, 0, 0.3262], ["Mg", "4i", 0.3513, 0, 0.6791], ["In", "4i", 0.0495, 0, 0.378], ["In", "4i", 0.2504, 0, 0.9144]], "relaxed_in": "r²SCAN", "starting_structure": "a calculated one from the Alexandria database"}, "values": {"filled_shells": {"In 5s": {"electrons_per_atom": 1.4, "centre_eV": -5.73, "lower_mark_eV": -7.6, "upper_mark_eV": -2.4}, "In 5p": {"electrons_per_atom": 3.0, "centre_eV": -2.11, "lower_mark_eV": -5.2, "upper_mark_eV": -0.6}}, "states_at_the_fermi_level_per_eV_per_atom": 0.32, "mean_states_per_eV_per_atom_in_ranges_from_the_fermi_level": {"−1.5 to 0 eV": 0.47, "−0.3 to 0 eV": 0.28, "0 to 0.3 eV": 0.39, "0 to 1.5 eV": 0.47}, "shares_at_the_fermi_level_percent": {"In 5p": 41, "Ca 3d": 35, "In 5s": 6, "the rest": 18}, "states_at_the_fermi_level_per_eV_per_atom_of_its_element": {"Ca 3d": 0.34, "In 5s": 0.045, "In 5p": 0.29}}, "ground_state": {"method": "r²SCAN", "program": "our DFT code", "energy_above_hull_meV_per_atom": 21, "magnetic_order": "none"}, "notes_on_the_results": {"notes": ["Within 1.5 eV of the Fermi level the density of states, per eV and atom and averaged over about 0.1 eV, is highest (0.65) at −1.45 eV. Within 1.5 eV of the Fermi level it is lowest (0.27) at −0.30 eV."]}, "run_times": {"this_property": ["Our DFT code, r²SCAN single point with density of states, 2 runs (9 atoms, 8×8×8 k-mesh, 15×15×15 k-mesh for the density of states): 73 to 76 s each on 16 vCPUs (AMD EPYC).", "Of these, the runs added for the analysis of the shells (methods run: r²SCAN) used 20 vCPU-minutes.", "Of these, the runs added for the analysis of the Fermi level (methods run: r²SCAN) used 19 vCPU-minutes.", "A calculation may also rest on runs that weren't added for it."]}}